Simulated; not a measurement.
{"subject": "Segregation of Sb in place of Si to the coincidence interface of tetragonal WSi2(110) with N-terminated TiN(111)", "series": ["Guests in place of Si at the coincidence interface of tetragonal WSi2(110) with N-terminated TiN(111), in which the guest changes", "Sb in place of Si at the interfaces of WSi2 (C11b), in which the other material or the faces that meet changes"], "method": "Plane-wave PAW r²SCAN, at a cutoff of 510 eV, with no spin–orbit coupling, zero-point energy or entropy. The periodic cell has 141 sites and one guest for every 0.71 nm² of the interface, 9.0 Å from its images. Its size is fixed, and its second interface, whose atoms are held, is 14.3 Å away across the WSi2. The learned potential PET-MAD proposed forms at the interface from 72 starts. r²SCAN relaxed 8 of those forms, mostly the likeliest to be lowest. The perfect crystal, in a cell of 81 sites, was searched likewise. Throughout, the perfect crystal included, the guest replaces one Si atom. It may prefer another sort of site, which isn't compared here. A guest beside a vacancy wasn't tried, and a large one may lie lower there. Nor was it tried on the sites of the TiN or inside that, where it may lie lower. Relaxations ran to 0.015 eV/Å, looser than the program's default, on 6 k-points with a Gaussian smearing of 0.25 eV. Each energy is a single point on 35 k-points, at a smearing of 0.15 eV, with a search for lower electronic states, extrapolated to no smearing. In those the program solves a few k-points and interpolates to the rest, which isn't its default, and the search's trials take a coarser mesh. The other cells' meshes are about as dense. The other methods are such single points on r²SCAN's lowest structures, scaled to their own volume of WSi2: PBEsol (480 eV, lengths × 0.9988) and RPBE (480 eV, lengths × 1.011). Neighbours are an element's atoms up to 1.25 times as far as its nearest. A segregation energy is a form's energy less that of the guest's lowest form in the perfect crystal, so a negative one means that the interface binds it. The perfect crystal's lowest form was also relaxed in r²SCAN in a cell of 432 sites. That changes its lowest energy by -0.06 eV in r²SCAN, -0.04 eV in PBEsol and -0.04 eV in RPBE, and the segregation energies count from there. Whether the guest would dissolve or precipitate isn't tested.", "known_errors": "In our tests on 6 cases at interfaces, twice the area moved the lowest segregation energy by 0.04 eV on average (8% of the mean size, and at most 0.11 eV), and the change in the work of separation by 0.07 eV on average (8% of the mean size, and at most 0.18 eV). Harder searches on other potentials found a form over 0.05 eV lower, in the bulk or at the interface, in none of 20 random cases, and on the faces in 4 of 20. None of those tests had a compound wire or SiO2. In MoSi2 and WSi2 a defect's energy can converge slowly with the cell's size. So a weak binding's sign may differ at a lower coverage. ", "lab_check": "Too few measurements could be compared to pass or fail our segregation energies at interfaces. Against the only one, a loosely measured enthalpy at Al's interface with Al₂O₃, r²SCAN bound the guest too weakly, by 57% of the measured size.", "clean_interface": {"method": "r²SCAN", "surface_cells_of_wire_and_partner": [4, 9], "angle_between_their_shortest_lattice_vectors_deg": 0.2, "wire_strain_percent": 0, "partner_principal_strains_percent": [1.2, 0.4], "wire_thickness_A": 14.3, "partner_thickness_A": 9.5, "wire_atoms_in_a_full_layer": 12, "wire_atoms_added_at_the_interface": 6, "wires_outer_layers": [{"atoms": 6, "spacing_from_the_partners_first_layer_A": 1.13}, {"atoms": 12, "spacing_from_the_partners_first_layer_A": 3.4}], "pairs_across_the_interface": {"Si-N": {"shortest_A": 1.7, "within_2.18_A": {"pairs_per_nm2": 12.7, "mean_A": 1.81}}, "Si-Ti": {"shortest_A": 2.63, "within_3.25_A": {"pairs_per_nm2": 14.1, "mean_A": 2.88}}, "W-N": {"shortest_A": 2.03, "within_2.8_A": {"pairs_per_nm2": 8.5, "mean_A": 2.15}}, "W-Ti": {"shortest_A": 2.76, "within_3.86_A": {"pairs_per_nm2": 8.5, "mean_A": 2.94}}}, "work_of_separation_J_m2": 3.21, "parted_face": "The faces keep the interface's own arrangement or number of atoms, so they aren't both perfect.", "work_of_adhesion_against_a_perfect_face_J_m2": 2.51, "work_of_parting_one_layer_within_the_wire_J_m2": 4.5, "found_by": "learned potentials' searches over translations and the number of the wire's formula units, with the lowest forms relaxed in r²SCAN. The orientation and termination were chosen, and the interface was kept sharp."}, "in_the_perfect_crystal": [{"form": "in place of Si", "r²SCAN": {"site_without_the_guest": {"neighbours": "9 Si at a mean 2.88 Å and 5 W at a mean 2.61 Å", "Voronoi_volume_A3": 13.4}, "guest_to_neighbours_A": {"W": [2.64, 2.68, 2.68, 2.68, 2.68], "Si": [2.69, 2.71, 2.71, 2.71, 2.71, 3.23, 3.23, 3.23, 3.23]}, "guest_Voronoi_volume_A3": 14.5, "largest_move_of_the_host_A": 0.1, "guest_Bader_charge_e": -0.04}}], "at_the_interface": [{"form": "in place of Si, 1.1 Å from the plane (the roomiest site)", "such_places_per_nm2": 1.41, "r²SCAN": {"site_without_the_guest": {"neighbours": "4 Si at a mean 2.58 Å and 4 W at a mean 2.62 Å", "Voronoi_volume_A3": 16.8}, "guest_off_that_site_A": 0.96, "guest_to_neighbours_A": {"Si": [2.79, 2.79, 2.82, 3.23, 3.37, 3.4, 3.44], "W": [2.79, 2.85, 2.9], "N": [2.92, 3.09, 3.45], "Ti": [3.56, 4.19, 4.32]}, "guest_Voronoi_volume_A3": 19.6, "largest_move_of_the_host_A": 0.46, "guest_Bader_charge_e": 0.25, "segregation_energy_eV": -1.79}}, {"form": "in place of Si, 2.1 Å from the plane", "such_places_per_nm2": 1.41, "r²SCAN": {"site_without_the_guest": {"neighbours": "5 Si at a mean 2.68 Å and 4 W at a mean 2.62 Å", "Voronoi_volume_A3": 16.0}, "guest_off_that_site_A": 0.5, "guest_to_neighbours_A": {"Si": [2.7, 2.76, 2.77, 2.78, 3.04, 3.24, 3.35], "W": [2.71, 2.72, 2.8, 3.05], "N": [3.22, 3.41, 3.84, 3.94]}, "guest_Voronoi_volume_A3": 17.7, "largest_move_of_the_host_A": 0.13, "guest_Bader_charge_e": 0.06, "segregation_energy_eV": -1.65}}, {"form": "in place of Si, 2.1 Å from the plane", "such_places_per_nm2": 1.41, "r²SCAN": {"site_without_the_guest": {"neighbours": "5 Si at a mean 2.70 Å and 4 W at a mean 2.61 Å", "Voronoi_volume_A3": 15.9}, "guest_off_that_site_A": 0.45, "guest_to_neighbours_A": {"W": [2.65, 2.7, 2.74, 3.07], "Si": [2.7, 2.7, 2.79, 2.91, 3.03, 3.03], "N": [3.31, 3.36, 3.52, 4.1]}, "guest_Voronoi_volume_A3": 17.9, "largest_move_of_the_host_A": 0.17, "guest_Bader_charge_e": 0.07, "segregation_energy_eV": -1.42}}, {"form": "in place of Si, 2.1 Å from the plane", "such_places_per_nm2": 1.41, "r²SCAN": {"site_without_the_guest": {"neighbours": "5 Si at a mean 2.69 Å and 4 W at a mean 2.60 Å", "Voronoi_volume_A3": 15.6}, "guest_off_that_site_A": 0.41, "guest_to_neighbours_A": {"W": [2.67, 2.69, 2.72, 2.96], "Si": [2.68, 2.75, 2.78, 2.91, 2.97, 3.02, 3.31], "N": [3.32, 3.5, 3.96, 4.04]}, "guest_Voronoi_volume_A3": 17.3, "largest_move_of_the_host_A": 0.15, "guest_Bader_charge_e": 0.05, "segregation_energy_eV": -1.28}}, {"form": "in place of Si, 2.1 Å from the plane", "such_places_per_nm2": 1.41, "r²SCAN": {"site_without_the_guest": {"neighbours": "4 W at a mean 2.59 Å, 9 Si at a mean 2.92 Å and 1 N at a mean 3.20 Å", "Voronoi_volume_A3": 14.8}, "guest_to_neighbours_A": {"W": [2.65, 2.65, 2.66, 2.86], "Si": [2.71, 2.74, 2.74, 2.85, 3.01, 3.02, 3.1, 3.36, 3.37], "N": [2.98]}, "guest_Voronoi_volume_A3": 16.1, "largest_move_of_the_host_A": 0.13, "guest_Bader_charge_e": 0.16, "segregation_energy_eV": -1.03}}, {"form": "in place of Si, 1.9 Å from the plane", "such_places_per_nm2": 1.41, "r²SCAN": {"site_without_the_guest": {"neighbours": "5 Si at a mean 2.79 Å, 6 W at a mean 2.65 Å and 1 N at a mean 3.37 Å", "Voronoi_volume_A3": 14.6}, "guest_to_neighbours_A": {"W": [2.66, 2.66, 2.71, 2.78, 2.8, 2.82], "Si": [2.66, 2.73, 2.84, 2.89, 3.28], "N": [3.27]}, "guest_Voronoi_volume_A3": 16.2, "largest_move_of_the_host_A": 0.19, "guest_Bader_charge_e": -0.12, "segregation_energy_eV": -0.75}}, {"form": "in place of Si, 0.3 Å from the plane, towards the TiN (the tightest site)", "such_places_per_nm2": 1.41, "r²SCAN": {"site_without_the_guest": {"neighbours": "3 N at a mean 1.84 Å and 3 W at a mean 2.76 Å", "Voronoi_volume_A3": 11.8}, "guest_to_neighbours_A": {"N": [2.04, 2.08, 2.12], "W": [2.49, 2.96, 3.08]}, "guest_Voronoi_volume_A3": 14.2, "largest_move_of_the_host_A": 0.23, "guest_Bader_charge_e": 1.43, "segregation_energy_eV": 0.74}}], "lowest_form": {"segregation_energy_eV": {"r²SCAN": -1.79, "PBEsol": -2.0, "RPBE": -1.82}, "agreement": "The methods agree on the sign. In r²SCAN, PBEsol and RPBE the interface binds the guest. They span 0.21 eV, or 10% of the largest."}, "cohesion": {"method": "The cell is parted between its two materials by 13 Å of vacuum, with a dipole correction, and relaxed. The change in the work of separation is the guest's energy on the faces less that in its lowest form at the interface (Rice and Wang's measure), so a positive one strengthens it and a negative one embrittles it. This is ideal brittle parting, with no plasticity, and it matters only as far as the guest gathers there. r²SCAN relaxed 5 of the potential's forms on the faces. The two materials stay joined at the cell's second interface.", "lab_check": "This sort missed its lab check, of the sign of a guest's effect on adhesion. With the guest in the lowest form that counted on either face, r²SCAN (in some cases r²SCAN+rVV10) had the right sign in 12 of 13 cases where it lowers a measured adhesion, and in 6 of 11 where it raises one (3 of 11 before we found values on oxides' faces unsound, and stopped counting them). With the guest kept on the wire's face those were 9 of 13 and 9 of 11. Most of the measurements are loose, and a bare face can be far more reactive than a real one.", "doubts": ["Some of these results are doubtful; see the notes after them."], "with_the_guest_on_the_face_of_the_wire": {"form": "in place of Si, 0.3 Å beyond the outermost plane of the face of WSi2", "r²SCAN": {"site_without_the_guest": {"neighbours": "3 W at a mean 2.50 Å"}, "guest_off_that_site_A": 0.41, "guest_to_neighbours_A": {"W": [2.74, 2.77, 2.88], "Si": [3.65, 3.72, 3.81, 3.82, 4.08, 4.17, 4.21, 4.36]}, "largest_move_of_the_host_A": 0.11, "guest_Bader_charge_e": -0.28, "change_in_work_function_eV": 0.13, "segregation_energy_eV": -3.83}, "change_in_work_of_separation_eV_per_guest": {"r²SCAN": -2.04, "PBEsol": -1.62, "RPBE": -1.83}}, "with_the_guest_on_the_face_of_the_other_material": {"form": "1.4 Å beyond the outermost plane of the face of TiN, with one Si site left empty on the other face", "r²SCAN": {"site_without_the_guest": {"neighbours": "4 Si at a mean 2.56 Å and 4 W at a mean 2.61 Å"}, "guest_to_neighbours_A": {"N": [2.09, 2.09, 2.09]}, "largest_move_of_the_host_A": 0.25, "guest_Bader_charge_e": 1.7, "change_in_work_function_eV": -2.09}}, "notes_on_the_results": {"doubts": ["So its faces are metastable, and the value of a guest that disturbs them is unsure by up to about 0.8 eV."]}}, "structure": {"about": "The lowest form at the interface, relaxed in r²SCAN, in Å, from the guest outwards. The interface is normal to z.", "cell": [[9.029, 0.0, 0.0], [4.46, 7.851, 0.0], [0.211, 0.855, 23.809]], "atoms": "Sb 0.00 0.00 0.00; Si 2.27 -1.22 -1.06; Si -2.28 -1.20 -1.07; W -0.01 -2.54 -1.17; Si -0.01 2.68 -0.90; W 2.28 1.41 -0.96; W -2.35 1.42 -0.94; N 1.57 -0.01 2.46; N -1.83 -0.01 2.48; Si 2.77 0.85 1.44; Si -0.82 -3.12 0.96; Si -2.95 0.90 1.43; Si 1.09 0.76 -3.17; N -0.14 2.44 2.44; W -1.18 -0.55 -3.29; Ti -0.13 -0.91 3.44; N -0.15 -2.74 2.49; W -1.43 3.40 1.23; Si 1.11 -1.82 -3.29; Si -1.16 2.04 -3.19; W 1.34 3.50 1.29; Ti 1.28 1.66 3.62; Ti -1.58 1.66 3.66; N 2.83 2.36 2.44; Si 2.18 -3.75 -1.00; Si -2.23 -3.81 -1.00; Si 4.48 0.08 -1.02; N -3.10 2.43 2.38; Si -1.13 -3.18 -3.28; Ti 2.80 -1.03 3.67; W 3.37 -0.56 -3.28; Si -3.41 0.76 -3.24; W 1.07 3.37 -3.24; N 4.38 -0.06 2.02; N -3.30 -2.58 2.42; N -0.14 0.73 4.83; Ti -3.08 -1.02 3.67; Si -3.41 -1.87 -3.26; Si 3.35 2.06 -3.23; Ti 1.44 -3.62 3.42; Si -4.65 -1.88 1.41; W -4.53 -2.51 -0.95; N 1.35 -1.85 4.75; Si 4.48 2.71 -0.97; Ti -1.70 -3.63 3.55; N -1.64 -1.84 4.77; Si -0.02 0.11 -5.52; N 2.87 0.77 4.83; N -3.18 0.77 4.83; Ti 4.37 1.72 3.70; Si -2.26 -1.19 -5.50; N 1.37 3.39 4.86; W 0.00 -2.51 -5.54; Si 2.26 -1.19 -5.53; W 2.23 1.42 -5.51; Si -0.04 2.72 -5.50; W -2.29 1.42 -5.53; N -1.71 3.41 4.83; Ti 1.36 -0.09 6.03; Ti -1.68 -0.08 6.05; Ti -0.12 -2.71 5.95; Ti -0.15 2.51 6.05; Ti -4.62 -3.63 3.70; N -4.66 -1.83 4.85; N -6.01 -2.66 2.34; Si 2.26 -3.83 -5.52; Si -2.26 -3.83 -5.53; Si 4.49 0.11 -5.53; Ti 2.82 2.50 6.07; Ti 2.85 -2.72 6.02; Si -5.64 -3.18 -3.23; N -0.15 -1.00 7.22; N 4.34 3.40 4.78; W 5.61 3.36 -3.26; Ti -3.16 -2.72 6.06; Ti 4.37 -0.11 6.07; W -4.52 -2.51 -5.53; N 1.34 1.64 7.29; N -1.68 1.64 7.25; Si 4.49 2.73 -5.53; N 2.85 -0.99 7.25; W -1.14 -0.54 -7.78; Si 1.12 0.78 -7.78; N -3.15 -0.98 7.29; Si 1.12 -1.86 -7.81; Si -1.18 2.08 -7.80; N 1.35 -3.59 7.24; N -1.62 -3.60 7.25; W 3.37 -0.53 -7.78; Si -1.11 -3.15 -7.81; W 1.09 3.38 -7.78; Si -3.39 0.78 -7.81; Ti -0.19 0.75 8.53; N 4.35 1.65 7.26; Si -3.41 -1.86 -7.79; Si 3.36 2.08 -7.77; Ti 5.86 2.51 6.04; Ti 1.35 -1.88 8.47; Ti -1.68 -1.84 8.46; Ti 2.86 0.75 8.57; Ti -3.18 0.73 8.48; Ti -1.70 3.37 8.44; N -4.65 -3.60 7.25; Ti 1.32 3.40 8.62; N 1.33 -0.24 9.52; N -1.63 -0.10 9.55; Ti -4.64 -1.84 8.49; N -0.30 2.56 9.52; Si -0.03 0.11 -9.99; N -0.13 -2.72 9.69; Ti 4.34 3.38 8.49; Si -5.64 -3.16 -7.79; W 5.60 3.39 -7.80; N 2.92 2.56 9.58; Si -2.25 -1.18 -10.02; W 2.25 1.44 -10.00; W 0.00 -2.51 -10.08; Si 2.26 -1.21 -10.07; N -3.14 -2.75 9.54; W -2.29 1.43 -10.08; Si -0.05 2.76 -10.06; N 4.34 -0.09 9.56; N -3.18 2.52 9.70; Si -2.24 -3.81 -10.05; Si 4.49 0.13 -10.06; Si 2.24 -3.82 -10.20; W -4.53 -2.50 -10.00; Si 1.36 -0.79 11.26; Si 4.50 2.75 -10.14; W -0.98 0.30 11.55; Si -0.88 -2.31 11.34; Si -0.76 2.87 11.26; N -6.18 -2.74 9.63; Si -3.19 1.68 11.35; Si 1.30 1.63 11.75; W 3.66 0.29 11.58; Si -3.16 -0.97 11.71; Si 3.46 2.88 11.32; W 1.31 4.34 11.59; Si -5.46 -2.31 11.30; W 5.84 4.27 11.18"}, "run_times": ["relaxations with the learned potential PET-MAD, which propose the guest's sites, 3 runs (81 to 141 atoms): 53 to 549 s each on 16 vCPUs (AMD EPYC).", "r²SCAN relaxation, 20 runs (81 to 141 atoms): 39 to 1,954 s each on 8 vCPUs (AMD EPYC, AMD EPYC 9755, Intel Xeon).", "r²SCAN single point, with a search for lower electronic states, in the DFT code, 4 runs (81 atoms): 181 to 464 s each on 8 vCPUs (AMD EPYC, Intel Xeon).", "PBEsol stresses of the perfect crystal, for its lattice, in the DFT code (3 atoms): 22 s on 16 vCPUs (AMD EPYC).", "PBEsol single point, with a search for lower electronic states, in the DFT code, 4 runs (81 atoms): 87 to 313 s each on 8 vCPUs (AMD EPYC, Intel Xeon).", "RPBE stresses of the perfect crystal, for its lattice, in the DFT code (3 atoms): 25 s on 16 vCPUs (AMD EPYC).", "RPBE single point, with a search for lower electronic states, in the DFT code, 4 runs (81 atoms): 94 to 336 s each on 8 vCPUs (AMD EPYC, Intel Xeon).", "r²SCAN single point, with a search for lower electronic states, in the DFT code, 8 runs (141 atoms): 488 to 1,621 s each on 16 vCPUs (AMD EPYC, Intel Xeon).", "PBEsol single point, with a search for lower electronic states, in the DFT code, 6 runs (141 to 432 atoms): 22 to 36 s each on one H100.", "PBEsol single point, with a search for lower electronic states, in the DFT code, 2 runs (141 atoms): 27 to 34 s each on one H200.", "RPBE single point, with a search for lower electronic states, in the DFT code, 6 runs (141 to 432 atoms): 23 to 34 s each on one H100.", "RPBE single point, with a search for lower electronic states, in the DFT code, 2 runs (141 atoms): 31 to 38 s each on one H200.", "r²SCAN single point, with a search for lower electronic states, in the DFT code (141 atoms): 55 s on one H200.", "r²SCAN single point, with a search for lower electronic states, in the DFT code, 5 runs (141 to 432 atoms): 41 to 78 s each on one H100.", "r²SCAN relaxation (432 atoms): 20 s on one H100."]}